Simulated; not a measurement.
{"formula": "Ba3Si4P6", "space_group": "P2_1/m", "property": "point defect", "of": {"defect": "P vacancy", "site": ["P", "4f", 0.2936, 0.0023, 0.1822]}, "method": {"name": "DD-RSH-CAM supercell at one k-point, with the atoms held where r²SCAN left them after a search in PBEsol, and corrected for its size", "program": "VASP 6.6.1, with our DFT code for the band gap and the permittivities, and pydefect 0.10.1 for the correction", "known_error": "This sort of defect wasn't checked systematically, but donors' levels deeper than 0.1 eV were 0.4 eV from measured ones on average, and anion vacancies' 0.2 eV."}, "notes": ["VASP then ran DD-RSH-CAM on four of the defect's structures and on the perfect cell, with the atoms held. Those are the states that were stable in r²SCAN or might become so, and the hybrid hasn't tested any other charge. The valence-band top is the perfect cell's highest level, moved by r²SCAN's step from its k-point to the true top, and the gap of 1.1 eV is DD-RSH-CAM's by our DFT code. DD-RSH-CAM's share of exact exchange falls from 100% at short range to 12% at long range, which is the inverse of the crystal's electronic permittivity, and is half way between at 0.4 Å.", "A shallow level's depth isn't the hybrid's own, since the model takes its mass and permittivity from the study in r²SCAN."], "caution": "Some of these results are doubtful; see the notes after them.", "values": {"host_band_gap_eV": 1.13, "stable_charges": [3, 1, 0], "transition_levels": [{"charges": "+3/+1", "above_valence_band_eV": 0.04, "below_conduction_band_eV": 1.1}, {"charges": "+1/0", "above_valence_band_eV": 1.13, "below_conduction_band_eV": 0.0, "kind": "shallow donor"}]}, "structure": {"cell": {"a": 7.548, "b": 7.334, "c": 11.597, "beta": 99.36}, "sites": [["Ba", "2e", 0.0016, 0.25, 0.0062], ["Ba", "2e", 0.4124, 0.25, 0.6481], ["Ba", "2e", 0.9083, 0.25, 0.6371], ["Si", "2e", 0.3228, 0.25, 0.2974], ["Si", "2e", 0.8261, 0.25, 0.2974], ["Si", "4f", 0.4773, 0.5785, 0.9097], ["P", "2e", 0.1036, 0.25, 0.413], ["P", "2e", 0.6031, 0.25, 0.4133], ["P", "4f", 0.2024, 0.5022, 0.8178], ["P", "4f", 0.2936, 0.0023, 0.1822]], "relaxed_in": "r²SCAN", "starting_structure": "a measured one from the Crystallography Open Database"}, "ground_state": {"method": "r²SCAN", "program": "our DFT code", "energy_above_hull_meV_per_atom": 0, "magnetic_order": "none"}, "notes_on_the_results": {"notes": ["Charges from +3 to −1 were calculated, in a supercell of 52 atoms whose images lie 10.5 Å apart. There, at one mean-value k-point, away from Γ, VASP relaxed 16 defect structures with PBEsol, and then, with r²SCAN, the best at each charge that the defect held. A relaxation stops, often at its first step in the second functional, once it is predicted to gain under 4 meV more in the first or 8 meV in the second, and that gain is counted. One that runs out of steps may have up to 50 meV left. The size correction (after Kumagai and Oba) uses a static permittivity of 15 to 92 by axis. Of three sites it is on the one that is lowest at a charge of +1, by 0.05 and 0.48 eV in PBEsol. Its other charges were started only there, and on another site its levels may differ. Of the four sites that P has, only three were calculated.", "As the Fermi level rises through the gap, the defect's charge goes from +3 to +1, then 0. (+3/+1) lies 0.04 eV above the valence-band top and 1.10 eV below the conduction-band bottom. It takes more than one electron at once (negative U), and there the charge +2 lies 0.11 eV higher. (+1/0) is shallow: no deeper state of its electron was found, and a hydrogen-like model with a calculated band mass of 0.42 free-electron masses binds it by under 0.01 eV. No negative state was found to be stable in the gap.", "Counting from the valence-band top, the study from r²SCAN's energies, in HSE06's gap of 1.1 eV, has (+1/0) shallow, under 0.01 eV from the conduction-band bottom by a hydrogen-like model.", "At a charge of +1, its 2 nearest Si (at first 2.24 Å away) move about 0.2 Å inwards. At a charge of +3, its 2 nearest Si (at first 2.24 Å away) move about 0.5 Å outwards.", "In DD-RSH-CAM some of the charge is in a band at a charge of 0, so that state is left out.", "That near the valence-band top, and at so high a charge, (+3/+1) may not lie in the gap at all, given the error of the correction for the cell's size. No search was made for a distortion that traps its electron on the host's atoms, and one so light is taken to stay free.", "These further numbers aren't settled. A state at a charge of 0 isn't counted, since some of the charge is in a band. If it is counted, then by DD-RSH-CAM's own states, at +3, +2, +1 and 0, (+1/0) lies 0.08 eV below the conduction-band bottom. The energy of so spread an electron depends on the cell. At its one k-point, the perfect crystal's lowest empty level lies 0.18 eV above the conduction-band bottom, and the electron gains up to 0.20 eV by exchange with itself.", "The remaining notes are on the crystal's structure and ground state.", "At its size, the gap in r²SCAN is typically 20 to 40% too narrow, by our tests, and can be under half the real one."]}, "run_times": {"this_property": ["Our DFT code, r²SCAN DFPT permittivity and Born charges with their ground state (26 atoms, 60 k-points, further k-points of its own for the field's response): 4.0 min on 16 vCPUs (AMD EPYC).", "Our DFT code, RPA@r²SCAN dielectric matrix at one q-point with its ground state (26 atoms, 2 k-points, 2,642 empty bands, 100 eV screening cutoff): 2.6 min on 16 vCPUs (AMD EPYC).", "Our DFT code, DD-RSH-CAM single point (26 atoms, 24 k-points): 3.0 min on 32 vCPUs (Intel Xeon).", "Our DFT code, DD-RSH-CAM's screened stand-in single point with band energies (26 atoms, 24 k-points, bands at 1 k-point): 3.6 min on 32 vCPUs (Intel Xeon).", "Our DFT code, r²SCAN single point (26 atoms, 18 k-points): 10 s on 4 vCPUs (Intel Xeon 6975P-C).", "Our DFT code, HSE06 single point with band energies (26 atoms, 24 k-points, bands at 1 k-point): 2.7 min on 32 vCPUs (Intel Xeon).", "Our DFT code, r²SCAN single point with band energies (26 atoms, 32 k-points, bands at 4 k-points): 23 s on 4 vCPUs (Intel Xeon Platinum 8488C).", "Our DFT code, r²SCAN DFPT Γ-point phonons, permittivity and Born charges with their ground state (26 atoms, 60 k-points, further k-points of its own for the field's response): 5.7 min on 16 vCPUs (AMD EPYC).", "Our DFT code, r²SCAN DFPT Γ-point phonons with their ground state (26 atoms, 224 k-points): 13 s on one H100 GPU.", "pydefect, finite-size charge corrections, 20 runs: 2 to 4 s each on 4 vCPUs, summing to 57 s.", "Its runs, timed or not, include those on the perfect crystal, and the semilocal search for the defect's structures."]}}